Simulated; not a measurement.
{"formula": "Fe2TiSn", "space_group": "Fm-3m", "property": "magnetic ground state among collinear orders", "method": {"name": "r²SCAN", "program": "dft", "known_error": "On metals of V to Ni other than oxides and halides in our tests, it told rightly whether a magnet has a net moment or is an antiferromagnet in 82 of 96, made strong magnets' net moments 14% too large on average, and gave moments to 13 of 22 that have no magnetic order."}, "notes": ["The moments are spins alone, and a site's is that within a sphere whose radius is about 0.4 of its atom's shortest bond.", "The values with spin–orbit coupling rest on a further run, with no atom moved and the spins started along c. All the others leave it out.", "r²SCAN puts the magnetic metals Cr, Fe and Co too low in energy beside many of their compounds, so one that has been made can seem unstable, most of all where that element is among its competing phases.", "r²SCAN can give a metal moments that are too large, or that the real one lacks, and can choose the wrong order."], "caution": "Some of these results are doubtful; see the notes after them.", "values": {"magnetic_order": "antiferromagnetic", "kind_of_order_is_decided_in_this_method": true, "net_moment_μB_per_formula_unit": 0.0, "site_moments_μB": {"Fe": [2.19, -2.19]}, "with_spin_orbit": {"sizes_of_spin_moments_μB": {"Fe": 2.17}}, "without_it_on_the_same_k_points": {"sizes_of_spin_moments_μB": {"Fe": 2.18}}, "list_of_orders": [{"order": "the ground state's order (spins opposed in 1/3 of the Fe–Fe pairs at 3.10 Å)", "energy_meV_per_magnetic_atom": -32}, {"order": "Fe opposed to Ti (spins opposed in all of the Fe–Ti pairs at 2.68 Å and none of the Fe–Fe pairs at 3.10 Å) (1.0 μB on Ti)", "energy_meV_per_magnetic_atom": 0}, {"order": "spins opposed in half of the Fe–Fe pairs at 3.10 Å", "energy_meV_per_magnetic_atom": 54}]}, "structure": {"cell": {"a": 6.133}, "sites": [["Fe", "8c", 0.25, 0.25, 0.25], ["Ti", "4a", 0, 0, 0], ["Sn", "4b", 0.5, 0.5, 0.5]], "relaxed_in": "r²SCAN", "starting_structure": "a measured one from the Crystallography Open Database"}, "ground_state": {"method": "r²SCAN", "program": "dft", "energy_above_hull_meV_per_atom": 69}, "notes_on_the_results": {"notes": ["By their coarse meshes of k-points, the list's energies can be several meV off.", "Spins are opposed in 1/3 of the Fe–Fe pairs at 3.07 Å and in 2/3 at 4.34 Å. The spins form alternating (100) layers, 3.1 Å apart.", "This is the lowest state found from nine collinear starts. The list's distances and energies, per Fe, are from rougher runs with fewer k-points, on the structure relaxed from parallel spins. With the two compared states relaxed and with the full k-points, this state lies 44 meV per Fe below the state that parallel spins led to. Some spins of a parallel start turned over by themselves, so there is no relaxed parallel state to compare with. The list leaves out further states, from +73 up.", "In its magnetic order, a distortion strains the crystal by up to 1.1%, which is averaged out in the structure that is given."]}}